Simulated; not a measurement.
{"formula": "Nb2O5", "space_group": "C2", "property": "dielectric response", "method": {"name": "r²SCAN perturbation theory, at 0 K", "program": "dft", "known_error": "In our tests against measurements, in r²SCAN, electronic permittivities over 5, in transition metals' compounds, were typically 16% too high (12 crystals)."}, "notes": ["The indices and the reflectance, at normal incidence, hold well below the gap and above the vibrations, and the polarisability is by Clausius and Mossotti's relation. A single permittivity is a mean over directions, and the single index and the reflectance follow from the mean electronic permittivity. The principal indices are listed lowest first, and the birefringence is their spread.", "Tensors have x along a and y in the plane of a and b, and a Born tensor is that of the atom at its site's listed position, with a row for each direction of the field. An element's sites are numbered in the structure's order.", "The listed frequencies are harmonic, at Γ and transverse, with each degenerate set given once, and a negative one is imaginary. Stability away from Γ wasn't calculated.", "The remaining notes are on the crystal's structure and ground state.", "The gap in r²SCAN is typically 20 to 30% too narrow, by our tests."], "caution": "Some of these results are doubtful; see the notes after them.", "structure": {"cell": {"a": 6.089, "b": 5.152, "c": 5.763, "beta": 118.44}, "sites": [["Nb", "4c", 0.1908, 0, 0.7944], ["O", "2a", 0, 0.2421, 0], ["O", "4c", 0.0765, 0.6739, 0.8529], ["O", "4c", 0.1758, 0.0224, 0.4633]], "relaxed_in": "r²SCAN", "starting_structure": "a calculated one from the Materials Project"}, "values": {"static_permittivity": null, "electronic_permittivity": 6.25, "ionic_permittivity": null, "refractive_index": 2.5, "principal_refractive_indices": [2.319, 2.431, 2.733], "birefringence": 0.414, "reflectance_below_the_gap": 0.184, "electronic_polarisability_Å3_per_formula_unit": 12.1, "static_permittivity_tensor": null, "electronic_permittivity_tensor": [[6.03, 0, 0.41], [0, 5.38, 0], [0.41, 0, 7.35]], "born_charges_e": [{"site": "Nb", "mean": 6.01, "tensor": [[5.4, 0.45, 0.42], [0.74, 5.02, 0.7], [0.34, -0.62, 7.6]]}, {"site": "O1", "mean": -2.54, "tensor": [[-3.26, 0, -0.26], [0, -2.33, 0], [-0.02, 0, -2.02]]}, {"site": "O2", "mean": -2.55, "tensor": [[-2.32, -1.55, -0.02], [-0.78, -3.11, 0.9], [-0.07, 1.71, -2.23]]}, {"site": "O3", "mean": -2.19, "tensor": [[-1.45, -0.04, -0.27], [-0.1, -0.75, -0.04], [-0.26, 0.13, -4.37]]}], "infrared_active_frequencies_cm-1": [-17, 156, 199, 262, 272, 336, 348, 407, 409, 456, 479, 520, 523, 568, 671, 696, 742, 759], "permittivity_that_each_adds": null, "other_optical_frequencies_cm-1": [], "highest_polar_longitudinal_frequency_cm-1": 834}, "measured": ["Measured on Nb2O5 (H, P2/m): highest zone-centre phonon 995 cm⁻¹ (298 K).", "Measured on Nb2O5 (B, C2/c): refractive index 2.64 (at 632.8 nm)."], "ground_state": {"method": "r²SCAN", "program": "dft", "energy_above_hull_meV_per_atom": 354, "magnetic_order": "none"}, "notes_on_the_results": {"notes": ["The static permittivity is too unsure to count as a result. A polar vibration, at 17i cm⁻¹, is too near zero to tell whether the crystal would distort, since for such a vibration a real frequency under 35 cm⁻¹ can't be told from an imaginary one. From the electrons and the real vibrations alone, the static permittivity would be 11.8 along b, and from 18.5 to 27.0 in the plane of a and c, with a mean of 19.1.", "The lowest optical vibration's kinetic energy is 71% O and 29% Nb, and the highest one's 98% O.", "By site, the lowest vibration's kinetic energy is 45% O1, 29% Nb and 21% O2.", "The remaining notes are on the crystal's structure and ground state.", "The crystal lies 354 meV per atom above another structure of this formula, a measured one (COD 1528678) in space group C2/c."]}, "run_times": {"this_property": ["r²SCAN DFPT Γ-point phonons, permittivity and Born charges with their ground state (7 atoms, 192 k-points, further k-points of its own for the field's response): 3.1 min on 4 vCPUs (AMD EPYC 7571).", "r²SCAN DFPT Γ-point phonons with their ground state (7 atoms, 720 k-points): 5 s on one H100 GPU.", "Together these used 13 vCPU-minutes and 5 s of an H100."]}}